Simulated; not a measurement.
{"formula": "MoTeSe", "space_group": "R3m", "property": "one free layer's structure and bands, and the energy to peel it off the crystal", "method": {"name": "r²SCAN+rVV10", "program": "dft", "known_error": "In our tests its exfoliation energies lay within the wide scatter of measurements for three crystals and 35% under the one measurement for a fourth, the gaps of 11 monolayers were on average a fifth narrower than tunnelling spectra give on a substrate (which itself narrows them), and the ionisation energies of three dichalcogenides were within 0.15 eV of the usual values on a substrate, so that with the narrow gaps their affinities came out 0.4 to 0.6 eV too large, while wide-gap BN's ionisation energy was 1.5 eV too small."}, "notes": ["A layer's two faces differ, and the crystal's layers all point one way, so the free layer's energy includes that of the field across it, which the crystal lacks.", "The layer is polar, so its ionisation energies and affinities are for its lower face and then its upper one, by the heights in its structure.", "The layer's values leave out spin–orbit coupling, which can narrow a gap by several tenths of an eV, and move its edges, where they have Te states.", "The shortest contact between the crystal's layers is Te–Se.", "The layer was relaxed with about 14 Å of vacuum between its images, keeping its symmetry, and wasn't tested for distortions or unstable vibrations. Its cell is converged to about 0.3% by its stress, with any steps made between relaxations in fixed cells.", "The space group and the ground state are the bulk crystal's, as are the sizes of the errors in the later notes, though their warnings about the method hold for the layer too.", "The remaining notes are on the crystal's structure and ground state.", "Without spin–orbit coupling, a narrow gap in r²SCAN+rVV10 of a compound of Sb, Te, Hg or Tl can be too wide as well as too narrow."], "caution": "Some of these results are doubtful; see the notes after them.", "values": {"exfoliation_energy_meV_per_Å2": 24.0, "exfoliation_energy_meV_per_atom": 81, "exfoliation_energy_from_a_better_stacking_meV_per_Å2": 24.3, "layer_band_gap_eV": 1.38, "layer_gap_is_direct": true, "layer_valence_top_at": "K", "layer_conduction_bottom_at": "K", "layer_ionisation_energy_eV": [4.97, 5.76], "layer_electron_affinity_eV": [3.58, 4.37], "layer_step_in_vacuum_level_eV": 0.79, "layer_magnetic_order": "none", "layer_thickness_between_outermost_nuclei_Å": 3.45, "layer_strain_when_freed_percent": -0.2, "layer_spacing_in_the_crystal_Å": 6.81, "shortest_contact_between_layers_Å": 3.89}, "structure": {"free_layer": {"layer_group_in_its_standard_setting": "p3m1", "cell": {"a": 3.42, "b": 3.42, "gamma": 120.0}, "columns": ["element", "x", "y", "height_Å"], "atoms": [["Mo", 0.0, 0.0, 0.123], ["Te", 0.3333, 0.6667, -1.727], ["Se", 0.3333, 0.6667, 1.727]], "relaxed_in": "r²SCAN+rVV10"}, "bulk_crystal": {"cell": {"a": 3.426, "c": 20.419}, "sites": [["Mo", "3a", 0, 0, 0], ["Te", "3a", 0, 0, 0.2426], ["Se", "3a", 0, 0, 0.4117]], "relaxed_in": "r²SCAN+rVV10", "starting_structure": "a calculated one from the Open Quantum Materials Database"}}, "ground_state": {"method": "r²SCAN+rVV10", "program": "dft", "energy_above_hull_meV_per_atom": 27, "magnetic_order": "none"}, "notes_on_the_results": {"notes": ["By an estimate from runs of rigid layers, the crystal would gain 0.4 meV/Å² by sliding its layers to another stacking.", "Where the edges lie is less sure than the gap, since other valleys may come close.", "The layer's gap in HSE06 isn't given, since that is set up only for a layer with a gap of its own whose two faces' vacuum levels differ by under 0.5 eV.", "In the DFT code's r²SCAN+rVV10, with no dipole correction, the layer's gap is 1.26 eV with spin–orbit coupling and 1.38 eV without. Without the dipole correction, the field of the layer's images can move both these results, so neither can be set against the 1.38 eV that it has with that correction.", "The gap with spin–orbit coupling isn't given as a value, since its run lacks a dipole correction."]}, "run_times": {"this_property": ["r²SCAN+rVV10 single point, 7 runs (3 atoms): from 5 s (36 k-points, cell with vacuum) to 16 s (486 k-points) on 4 vCPUs (AMD EPYC), summing to 63 s.", "r²SCAN+rVV10 relaxation in a fixed cell, 3 runs (3 atoms, 81 k-points, cell with vacuum, 5 steps): 8 to 10 s each on 4 vCPUs (AMD EPYC), summing to 27 s.", "r²SCAN+rVV10 single point with band energies, 4 runs (3 atoms, 49 k-points, cell with vacuum): from 4 s (bands at 6 k-points) to 10 s (bands at 39 k-points) on 4 vCPUs (AMD EPYC), summing to 28 s.", "r²SCAN+rVV10+SOC single point with band energies (3 atoms, 36 k-points, bands at 10 k-points, cell with vacuum): 9 s on 4 vCPUs (AMD EPYC).", "r²SCAN+rVV10+SOC single point with band energies (3 atoms, 36 k-points, with a search for the band edges over many further k-points, cell with vacuum): 7 s on 16 vCPUs (AMD EPYC).", "Together these used 10 vCPU-minutes."]}}